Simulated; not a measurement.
{"formula": "C6H16Cu2F4N2O6P2", "space_group": "P2_1/c", "property": "refractive index and optical absorption", "method": {"name": "r²SCAN+rVV10 by independent particles, moved to HSE06's gap, without excitons, local fields, phonons or spin–orbit coupling", "program": "dft", "known_error": "We have no test on magnets, and in our tests on 54 other crystals with direct gaps over 1.2 eV, it missed the refractive index measured below the gap by 3% on average."}, "notes": ["The onsets share the error of HSE06's gap. In our tests on nine magnetic oxides of copper, HSE06's gap was always wider than the measured one, by 1.4 eV on average.", "Coordinates of k are in the reciprocal axes of the conventional cell.", "The remaining notes are on the crystal's structure and ground state.", "r²SCAN binds monovalent Cu in oxides too weakly against divalent Cu and the metal, by about 0.1 eV for each Cu atom in our test against measurement. So it makes Cu₂O unstable against CuO and Cu, though the real one is stable.", "Without a U, the gap in r²SCAN+rVV10 of a compound with moments on an open d shell can be several times too narrow.", "r²SCAN+rVV10 can choose the wrong magnetic order, or give one to a crystal that really has none."], "caution": "Some of these results are doubtful; see the notes after them.", "values": {"refractive_index_at_long_wavelengths": 1.53, "electronic_permittivity": 2.33, "refractive_index_at_589_nm": 1.54, "refractive_index_at_589_nm_by_polarisation": {"at 45° from c": 1.52, "at 34° from a": 1.54, "along b": 1.55}, "birefringence_at_long_wavelengths": 0.028, "birefringence_at_589_nm": 0.032, "abbe_number": 73, "onset_of_direct_absorption_at_1_per_μm_eV": 4.99, "onset_above_band_gap_eV": 0.38, "onset_of_direct_absorption_at_10_per_μm_eV": 5.69, "direct_absorption_at_589_nm_per_μm": 0, "efficiency_of_an_ideal_solar_cell_0.5_μm_thick_by_direct_absorption_percent": 0.0}, "structure": {"cell": {"a": 10.917, "b": 10.616, "c": 6.075, "beta": 101.16}, "sites": [["N", "4e", 0.236, 0.0299, 0.4062], ["H", "4e", 0.1813, 0.5353, 0.8053], ["H", "4e", 0.1953, 0.0473, 0.5428], ["H", "4e", 0.2308, 0.113, 0.313], ["H", "4e", 0.3605, 0.5982, 0.0864], ["H", "4e", 0.3729, 0.6217, 0.687], ["H", "4e", 0.3931, 0.1092, 0.7721], ["H", "4e", 0.4223, 0.0357, 0.1773], ["H", "4e", 0.4359, 0.1749, 0.5326], ["Cu", "4e", 0.0738, 0.1883, 0.8249], ["C", "4e", 0.366, 0.5137, 0.9851], ["C", "4e", 0.426, 0.5471, 0.7867], ["C", "4e", 0.439, 0.088, 0.6317], ["P", "4e", 0.1036, 0.6011, 0.3592], ["O", "4e", 0.0038, 0.6466, 0.1679], ["O", "4e", 0.0717, 0.6123, 0.5908], ["O", "4e", 0.1577, 0.0267, 0.8194], ["F", "4e", 0.1914, 0.2424, 0.1638], ["F", "4e", 0.2191, 0.6922, 0.3661]], "relaxed_in": "r²SCAN+rVV10", "starting_structure": "a measured one from the Crystallography Open Database"}, "ground_state": {"method": "r²SCAN+rVV10", "program": "dft", "energy_above_hull_meV_per_atom": 73, "magnetic_order": "ferromagnetic", "kind_of_order_is_decided_in_this_method": false}, "notes_on_the_results": {"notes": ["Every transition is moved up by 3.01 eV, which makes the least direct gap 4.99 eV, as in HSE06. The band gap in HSE06 is 4.62 eV, and without a phonon or the flip of a spin nothing is absorbed between the two.", "The transition across r²SCAN+rVV10's least direct gap, at the zone-boundary point k = (0.5, 0, 0), is forbidden or nearly so: its Kane energy 2|p|²/m is under 0.01 eV. No transition at that point up to 3.0 eV higher has a mean Kane energy of 1 eV.", "Some polarisation reaches 1 per μm at 4.99 eV, but from 5.22 to 5.62 eV none does, and only at 5.64 eV do they all. The first polarisation lies at 8° from c and the last at 13° from a, 58° apart. In between, the strongest absorption falls back to 0.00 per μm, at 5.42 eV.", "Up to 12 eV, the mean ε₂, smoothed by 0.1 eV, has peaks of 0.47 at 5.8 eV, 0.52 at 6.6 eV and 0.51 at 9.0 eV.", "The shift exceeds the gap that it corrects, so the strength of the absorption near the edge is uncertain. Where that absorption is strong, the index is uncertain too, even at long wavelengths. In a magnet one shift for all transitions is crude, and those within an ion's own shell, which colour many such crystals, are missing. Local fields would lower the index and the absorption most for light polarised perpendicular to its layers. In our tests on four layered semiconductors, that index less the one within the layers was 0.2 to 0.6 too high, so a large birefringence may be half the real one, and a small one many times too small or of the wrong sign.", "A weaker band lies below the main absorption, and the onset at 1 per μm may be either's.", "The remaining notes are on the crystal's structure and ground state.", "The magnetic order is undecided, since the lowest states are too close to rank with confidence."]}, "run_times": {"this_property": ["HSE06 single point with band energies (76 atoms, 12 k-points, bands at 6 k-points, spin-polarised): 89 s on 32 vCPUs (AMD EPYC).", "r²SCAN+rVV10 single point with independent-particle optics (76 atoms, 72 k-points, 36-point k-mesh for the optics, 338 bands, k·p interpolation between the k-points, spin-polarised): 2.2 min on 16 vCPUs (AMD EPYC).", "r²SCAN+rVV10 single point with independent-particle optics (76 atoms, 72 k-points, 1 k-point for the optics, 97 empty bands, spin-polarised): 2.7 min on 16 vCPUs (AMD EPYC).", "Together these used 2.1 vCPU-hours."]}}